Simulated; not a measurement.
{"material": "amorphous Ta₂O₅", "nominal_atomic_percent": {"O": 71.43, "Ta": 28.57}, "how_its_cells_were_made": "The learned potential PET-MAD-S 1.6 cooled 6 melts of about 98 atoms (starting temperature 3800 to 4500 K) at 83 to 98 K/ps, with its pressure corrected to DFT's, to 45% of their starting temperature, and then to 300 K in a few ps. VASP, in r²SCAN+rVV10 without spin, then relaxed each glass's atoms and volume at 0 K. Springs kept the hot anions from pairing. So fast a quench leaves more disorder than a real glass has, and the composition may really crystallise or unmix.", "cell": "Number 4 of 6. One cell's values scatter about the glass's.", "atoms_in_the_cell": {"O": 70, "Ta": 28}, "structure": {"method": "A learned potential's quench, last relaxed in r²SCAN+rVV10 by our DFT code.", "cubic_cell_side_angstrom": 10.839, "positions_angstrom": {"O": [[6.05, 1.93, 5.47], [9.64, 0.47, 6.19], [5.63, 9.84, 6.61], [5.22, 3.67, 3.02], [1.51, 6.59, 5.56], [2.18, 9.19, 7.46], [8.85, 6.34, 6.43], [6.02, 5.32, 7.98], [4.66, 7.54, 8.54], [8.02, 7.2, 0.41], [1.2, 10.33, 5.07], [7.59, 1.24, 7.39], [7.82, 2.49, 3.72], [3.7, 4.75, 1.27], [2.5, 2.44, 1.86], [10.44, 5.31, 4.65], [8.55, 9.35, 7.4], [2.88, 6.04, 10.01], [7.97, 8.29, 3.89], [0.71, 7.28, 0.86], [3.93, 1.32, 3.78], [10.28, 8.32, 4.52], [0.04, 8.1, 7.03], [7.66, 5.62, 4.31], [1.84, 8.32, 3.56], [10.54, 9.23, 2.02], [3.42, 8.4, 5.55], [5.28, 9.11, 3.93], [7.19, 4.64, 1.61], [5.56, 0.62, 1.68], [1.01, 2.5, 3.99], [0.2, 2.19, 0.26], [7.89, 3.88, 6.37], [7.45, 7.42, 8.64], [9.97, 7.26, 9.52], [0.05, 10.5, 8.56], [4.07, 2.24, 7.4], [2.99, 7.41, 1.64], [1.49, 5.11, 2.71], [9.94, 4.69, 8.19], [3.62, 1.01, 0.08], [1.53, 0.16, 1.99], [0.93, 4.17, 6.33], [5.37, 6.88, 2.63], [3.49, 9.64, 2.19], [7.75, 10.7, 4.71], [10.09, 3.33, 2.29], [3.0, 3.58, 5.24], [0.55, 4.99, 0.12], [6.39, 7.38, 5.92], [1.85, 9.53, 10.6], [3.42, 6.09, 4.1], [4.43, 3.52, 9.66], [2.27, 1.42, 8.91], [9.71, 2.05, 8.78], [7.98, 1.8, 0.88], [5.54, 5.99, 10.74], [10.12, 0.67, 3.41], [1.35, 3.66, 8.9], [3.97, 10.38, 8.61], [8.34, 10.6, 9.89], [6.05, 1.11, 9.83], [1.43, 1.63, 6.59], [9.11, 4.56, 10.69], [6.11, 9.26, 10.8], [5.34, 4.59, 5.44], [9.75, 2.7, 5.55], [8.04, 10.13, 1.89], [3.31, 4.88, 7.53], [9.52, 6.33, 2.26]], "Ta": [[7.97, 1.69, 5.58], [1.85, 10.43, 8.96], [3.8, 7.84, 3.51], [5.41, 5.23, 1.83], [4.17, 8.92, 7.38], [4.7, 2.87, 4.61], [0.75, 1.96, 2.1], [3.64, 0.71, 1.98], [4.34, 5.31, 8.98], [0.32, 1.16, 5.19], [1.57, 8.96, 1.63], [1.78, 5.01, 4.56], [10.51, 3.46, 9.75], [1.28, 8.47, 5.6], [4.36, 1.61, 9.27], [2.33, 3.12, 7.39], [9.82, 6.29, 0.33], [6.55, 7.55, 10.22], [8.28, 3.16, 2.08], [6.62, 9.11, 5.14], [9.82, 4.46, 6.37], [9.03, 0.3, 8.25], [6.71, 5.45, 6.21], [2.13, 5.78, 0.9], [9.25, 7.68, 7.82], [9.15, 6.65, 4.03], [6.95, 0.15, 0.46], [9.25, 9.8, 3.24]]}}, "density": {"method": "The volume that VASP's r²SCAN+rVV10 gave after the learned potential's quench.", "known_error": "It was 4% from the measured density (root mean square) in 45 oxide glasses and dense films.", "g_per_cm3": 8.07}, "thermal_conductivity": {"method": "Calculated by the harmonic theory of Allen and Feldman, in r²SCAN+rVV10 without spin, by our plane-wave PAW DFT code. That relaxed the cell's atoms again at its volume, to 0.003 eV/Å, and found its force constants by perturbation theory, at 500 eV and Γ. They were interpolated to 4×4×4 wavevectors, with the long-ranged forces of the Born charges. A mode's diffusivity sums its couplings to the others by the heat flux, and we gave that sum's delta function a Gaussian's standard deviation of 1.1 meV, which is four spacings of the lower half of the modes. The modes have Bose–Einstein statistics, and the structure is frozen at every temperature. Anharmonicity, the long free paths of sound waves, any electrons' heat and a film's interfaces are left out.", "known_error": "It usually reads low, and it failed its check on films. For about 55 bulk oxide glasses at room temperature, it gave a median 0.8 of the measured value, and 0.65 to 1.1 for eight in ten. About a quarter of those were measured as diffusivities, which we multiplied by our own heat capacities. For 19 oxide and nitride films the median was 0.8 too, but that range was 0.5 to 1.6, and it predicted the changes between one laboratory's films no better than assuming none. In–Zn and In–Ga–Zn oxides read 0.45 to 0.75, and no oxide of Hf or Zr could be checked. Other temperatures are nearly unchecked, and the cold values can be much lower still, as Si₃N₄'s was at 100 K.", "at_300_k_w_per_m_k": 0.776, "along_x_y_and_z_at_300_k_w_per_m_k": [0.801, 0.707, 0.82], "by_temperature_w_per_m_k": {"100 K": 0.4, "150 K": 0.539, "200 K": 0.642, "250 K": 0.718, "300 K": 0.776, "400 K": 0.854, "500 K": 0.9, "600 K": 0.929}}, "dielectric_response": {"method": "Perturbation theory in r²SCAN+rVV10 by our DFT code, on a shifted 2×2×2 mesh, with the ions' part from the harmonic modes at Γ. One soft mode can dominate that part in a cell.", "known_error": "These weren't themselves checked against measurements. In 356 oxide cells both constants were a median 2% above those of a method in VASP, whose static constant erred by about 25% against measured oxides. That one was 1.6 to 1.8 times too high for five of nine films with much La or Zr, and only 0.4 to 0.6 of the four highest measured constants, those of Nb₂O₅, SrTa₂O₆, LaLuO₃ and a bismuth borate.", "electronic_dielectric_constant": 4.67, "static_dielectric_constant": 23.6, "mean_born_charges_e": {"O": -2.6, "Ta": 6.49}}, "run_times": ["r²SCAN+rVV10 relaxation, perturbation theory with a field and Allen–Feldman sums in our DFT code (98 atoms): 658 s on 16 vCPUs (AMD EPYC)."]}